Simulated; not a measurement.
{"formula": "RbKBiF6", "space_group": "P-31c", "property": "band gap", "method": {"name": "HSE06, without phonons or spin–orbit coupling, but for the values that name the coupling", "program": "dft", "known_error": "We have no test on such magnets, and in our tests on 44 magnetic insulators of 3d metals HSE06 missed the measured gap by 0.7 eV on average."}, "notes": ["That is with the moments along c, and is only an estimate, since a magnet's band edges may be other states in the two methods.", "The remaining notes are on the crystal's structure and ground state.", "r²SCAN can choose the wrong magnetic order, or give one to a crystal that really has none."], "caution": "The crystal's structure or ground state is in some doubt; see the notes after the results.", "structure": {"cell": {"a": 6.573, "c": 10.439}, "sites": [["Rb", "2b", 0, 0, 0], ["K", "2c", "1/3", "2/3", 0.25], ["Bi", "2d", "2/3", "1/3", 0.25], ["F", "12i", 0.0584, 0.3961, 0.6383]], "relaxed_in": "r²SCAN", "starting_structure": "a calculated one from the Alexandria database"}, "values": {"band_gap_eV": 1.54, "gap_type": "indirect", "valence_top_at": "K", "conduction_bottom_at": "A", "least_direct_gap_eV": 1.63, "least_direct_gap_at": "A", "band_gap_with_spin_orbit_eV": 1.54, "sizes_of_the_largest_moments_within_atomic_spheres_μB": {"Bi": 0.15, "F": 0.12}}, "ground_state": {"method": "r²SCAN", "program": "dft", "energy_above_hull_meV_per_atom": 82, "band_gap_eV": 0.63, "band_gap_with_spin_orbit_eV": 0.63, "magnetic_order": "antiferromagnetic"}, "notes_on_the_results": {"notes": ["Spin–orbit coupling doesn't change the gap in r²SCAN on this structure, and so is taken not to change HSE06's.", "The coupling changes the ground state's gap by at most a third, and on average narrows its direct gaps by under a third of the least one, so the bands are taken not to be inverted by it.", "The remaining notes are on the crystal's structure and ground state.", "Each spin is spread over several atoms or lies between them. The spin density's absolute value adds up to 1.11 μB per formula unit, and the moments within atomic spheres, without their signs, to 0.87. The state that counts as parallel spins has a net moment of 1.00 μB per formula unit.", "By the formula's charges, its Bi has a partly filled s shell, so in the real crystal those ions may split into two valences, and have no moments. In our tests the lowest forms of BaBiO₃, SrBiO₃ and BiO₂ had two Bi sites and no moments."]}, "run_times": {"this_property": ["HSE06 single point with band energies (18 atoms, 32 k-points, bands at 2 k-points, spin-polarised): 2.0 min on 16 vCPUs (Intel Xeon)."]}}